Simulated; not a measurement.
{"formula": "KNbSi2O7", "space_group": "P4bm", "property": "effective masses", "method": {"name": "r²SCAN without spin–orbit coupling or phonons, as the bare bands' conductivity masses, averaged over each edge's carriers at 300 K", "program": "The DFT code and BoltzTraP2 26.3.1", "known_error": "In our tests against HSE06 with spin–orbit coupling, r²SCAN's mean masses were 8% off for the electrons of 12 semiconductors and 13% off for the holes of nine, which were mostly too light."}, "notes": ["A carrier's mass is the harmonic mean over directions.", "The distance to the next band is the least at one k-point, among the states within 0.1 eV of the edge.", "Coordinates of k are in the reciprocal axes of the conventional cell.", "The remaining notes are on the crystal's structure and ground state.", "In a wide-gap oxide of Ti, V, Nb, Ta, Mo or W, the gap in r²SCAN is typically 0 to 15% below the measured edge of absorption, by our tests."], "values": {"electron_mass_mₑ": 1.6, "electron_masses_by_direction_mₑ": {"in the ab plane": 1.1, "along c": 35}, "electron_density_of_states_mass_mₑ": 2.5, "effective_density_of_conduction_states_at_300_K_per_cm3": 9.8e+19, "conduction_bottom_at": "Z", "distance_to_the_next_conduction_band_eV": 0.03, "hole_mass_mₑ": 2.8, "hole_masses_by_direction_mₑ": {"in the ab plane": 4.5, "along c": 1.6}, "hole_density_of_states_mass_mₑ": 7.3, "effective_density_of_valence_states_at_300_K_per_cm3": 4.9e+20, "valence_top_at": "near k = (0.2, 0.2, 0)", "distance_to_the_next_valence_band_eV": 0.0}, "structure": {"cell": {"a": 8.78, "c": 8.119}, "sites": [["K", "4c", 0.1787, 0.6787, 0], ["Nb", "2a", 0, 0, 0.2254], ["Nb", "2a", 0, 0, 0.7291], ["Si", "4c", 0.3765, 0.8765, 0.3087], ["Si", "4c", 0.3763, 0.8763, 0.7025], ["O", "2a", 0, 0, 0.0058], ["O", "2a", 0, 0, 0.5096], ["O", "2b", 0.5, 0, 0.2362], ["O", "2b", 0.5, 0, 0.7749], ["O", "4c", 0.3814, 0.8814, 0.5056], ["O", "8d", 0.0767, 0.212, 0.2392], ["O", "8d", 0.0762, 0.2114, 0.7715]], "relaxed_in": "r²SCAN", "starting_structure": "a measured one from the Crystallography Open Database"}, "ground_state": {"method": "r²SCAN", "program": "dft", "energy_above_hull_meV_per_atom": 0, "magnetic_order": "none"}, "run_times": {"this_property": ["r²SCAN single point with band energies, 5 runs (44 atoms, 3×3×3 k-mesh): from 18 s (bands at 18 k-points) to 2.3 min (bands at 320 k-points) on 16 vCPUs (AMD EPYC), summing to 8.6 min.", "r²SCAN single point with band energies (44 atoms, 3×3×3 k-mesh, bands at 1 k-point): 30 s on 4 vCPUs (AMD EPYC).", "BoltzTraP2, band interpolation and Boltzmann transport (44 atoms, 16 bands, 342 irreducible k-points): 4 s on 4 vCPUs (AMD EPYC).", "Together these used 2.3 vCPU-hours."]}}